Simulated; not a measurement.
{"formula": "PdAu2Zn3", "space_group": "P4/mmm", "property": "orbital make-up of the electronic states", "method": {"name": "r²SCAN, with Löwdin's projections of the states", "program": "our DFT code", "known_error": "In our tests on 61 crystals, our DFT code and VASP agreed within 0.05 eV on a centre and 1 point on a share nine times in ten, but another choice of orbitals often changes a share by 10 to 60% of itself, and typically moves a centre by 0.1 eV, or by 0.3 for an early metal's d and 0.7 for a metal's p."}, "notes": ["Our DFT code projects the states on free atoms' orbitals, made orthogonal by Löwdin's method, and our own script averages over energy, so counts and shares are approximate.", "A shell's centre is the mean energy of the middle 80% of its filled states, over all its element's atoms, and its marks are the means around their 10% and 90% points. Its count includes its share of the bonds, so a formally empty shell has one too.", "In our tests against measurement (in arXiv:1505.05245 and arXiv:2007.11150), r²SCAN put the d states of Zn and Cd 1.6 to 3.2 eV too high.", "Energies are from the Fermi level, and states are counted down to −12 eV, or −17 for Zn 3d. A shell may have gaps between its marks, so its centre is a mean and needn't be a level. Weight in a distant band can pull a mark far out, and the centre too.", "Densities of states are of both spins, and are converged to about 5%, except beside narrow peaks and in dips. Those at the Fermi level are averaged over about 0.1 eV, so beside a steep edge they take in its tail.", "These states are calculated without spin–orbit coupling, which would split Au 5d."], "caution": "Some of these results are doubtful; see the notes after them.", "values": {"filled_shells": {"Pd 4d": {"electrons_per_atom": 9.6, "centre_eV": -3.26, "lower_mark_eV": -5.5, "upper_mark_eV": -2.0}, "Au 5d": {"electrons_per_atom": 9.8, "centre_eV": -5.11, "lower_mark_eV": -7.2, "upper_mark_eV": -3.6}, "Zn 3d": {"electrons_per_atom": 10.0, "centre_eV": -7.73, "lower_mark_eV": -8.2, "upper_mark_eV": -6.7}}, "states_at_the_fermi_level_per_eV_per_atom": 0.27, "mean_states_per_eV_per_atom_in_ranges_from_the_fermi_level": {"−1.5 to 0 eV": 0.29, "−0.3 to 0 eV": 0.28, "0 to 0.3 eV": 0.27, "0 to 1.5 eV": 0.23}, "shares_at_the_fermi_level_percent": {"Pd 4d": 13, "Au 5d": 8, "Zn 3d": 1, "the rest": 79}, "states_at_the_fermi_level_per_eV_per_atom_of_its_element": {"Pd 4d": 0.21, "Au 5d": 0.062, "Zn 3d": 0.006}}, "structure": {"cell": {"a": 3.064, "c": 9.638}, "sites": [["Pd", "1a", 0, 0, 0], ["Au", "2g", 0, 0, 0.3255], ["Zn", "1d", 0.5, 0.5, 0.5], ["Zn", "2h", 0.5, 0.5, 0.1538]], "relaxed_in": "r²SCAN", "starting_structure": "a calculated one from the Alexandria database"}, "ground_state": {"method": "r²SCAN", "program": "our DFT code", "energy_above_hull_meV_per_atom": 8, "magnetic_order": "none"}, "notes_on_the_results": {"notes": ["Within 1.5 eV of the Fermi level the density of states, per eV and atom and averaged over about 0.1 eV, is highest (0.32) at the lower end of that range. Within 1.5 eV of the Fermi level it is lowest (0.20) at +1.25 eV.", "The rest of the states lies in shells that aren't named, such as most elements' outer s, or in no orbital, as between the atoms. At the Fermi level it is so large that the named shells are a poor description. Most metals' empty p shells aren't projected on, so their neighbours' counts and shares take in part of that weight."]}, "run_times": {"this_property": ["Our DFT code, r²SCAN single point with density of states (6 atoms, 576 k-points, 3,087-point k-mesh for the density of states): 31 s on 4 vCPUs (AMD EPYC)."]}}